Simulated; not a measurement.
{"formula": "Sr3Ti2O5F4", "space_group": "I4/mmm", "property": "phonon spectrum", "method": {"name": "harmonic phonons by finite displacements in r²SCAN", "program": "Our DFT code for the forces and phonopy 4.13 for the interpolation, with our own scripts for the force constants and sums", "known_error": "In our tests of r²SCAN, 11 of 136 crystals with a measured structure had an imaginary mode, and in 7 crystals whose lowest mode was at 20i to 73i cm⁻¹, VASP's lay within 9 cm⁻¹ of it."}, "notes": ["The force constants are from frozen waves at 10 distinct wavevectors, on a superlattice that is at least 10 Å across.", "The LO–TO splitting is from Born charges and ε∞ found by perturbation theory in our DFT code with r²SCAN.", "The optical frequencies at Γ are without the shift of the longitudinal modes.", "The zone's boundary is listed only where a wave doubles the cell.", "The dispersion's lines are in the reciprocal axes of the conventional cell, and run from Γ up to the wave that doubles the primitive cell. At ζ = 0 the longitudinal modes have their shift for that direction.", "A negative frequency is an imaginary one.", "Wavevectors q are in the reciprocal axes of the conventional cell.", "The remaining notes are on the crystal's structure and ground state.", "The gap in r²SCAN is typically 20 to 30% too narrow, by our tests."], "caution": "Some of these results are doubtful; see the notes after them.", "structure": {"cell": {"a": 3.889, "c": 23.202}, "sites": [["Sr", "2a", 0, 0, 0], ["Sr", "4e", 0, 0, 0.186], ["Ti", "4e", 0, 0, 0.4174], ["O", "2b", 0, 0, 0.5], ["O", "8g", 0, 0.5, 0.0845], ["F", "4d", 0, 0.5, 0.25], ["F", "4e", 0, 0, 0.3329]], "relaxed_in": "r²SCAN", "starting_structure": "a calculated one from the Open Quantum Materials Database"}, "values": {"has_imaginary_modes": true, "most_imaginary_frequency_cm-1": -165, "most_imaginary_at": "q = (0, 0, 1/2)", "highest_frequency_cm-1": 841, "optical_frequencies_at_gamma_cm-1": [-164, -164, -141, -141, 72, 72, 83, 105, 105, 133, 133, 149, 149, 154, 179, 201, 201, 205, 205, 206, 226, 232, 257, 257, 264, 289, 296, 296, 347, 347, 426, 445, 494, 494, 503, 512, 512, 592, 770], "highest_longitudinal_frequency_at_gamma_cm-1": 824, "frequencies_at_zone_boundary_cm-1": {"q = (0, 0, 1)": [-164, -164, -140, -140, 46, 46, 52, 52, 67, 83, 104, 104, 134, 134, 148, 148, 164, 189, 203, 203, 203, 203, 204, 228, 230, 259, 259, 264, 295, 295, 347, 347, 415, 427, 446, 494, 494, 512, 512, 558, 592, 824], "q = (1/2, 0, 1/2)": [-106, -97, -51, 75, 84, 85, 96, 99, 118, 134, 135, 144, 153, 163, 173, 180, 214, 216, 269, 275, 275, 277, 287, 305, 308, 310, 314, 326, 327, 329, 356, 402, 427, 437, 470, 478, 499, 511, 531, 534, 759, 806], "q = (1/2, 1/2, 0)": [-81, -70, -54, -41, 80, 103, 105, 109, 113, 132, 133, 137, 138, 164, 173, 210, 226, 226, 226, 231, 283, 294, 334, 335, 338, 357, 375, 402, 402, 446, 446, 450, 456, 462, 471, 472, 473, 473, 498, 511, 813, 841]}, "dispersion_cm-1": {"(ζ, 0, 0)": {"ζ = 0": [-164, -141, -141, 0, 0, 0, 70, 72, 83, 105, 105, 133, 133, 148, 149, 154, 179, 201, 201, 205, 205, 206, 226, 232, 252, 257, 264, 289, 293, 296, 347, 347, 426, 442, 445, 494, 494, 503, 512, 592, 738, 770], "ζ = 1/2": [-106, -97, -51, 73, 84, 85, 96, 100, 118, 134, 138, 141, 153, 164, 173, 180, 211, 219, 269, 275, 275, 276, 288, 305, 307, 308, 317, 326, 326, 329, 356, 402, 427, 437, 470, 478, 499, 510, 531, 534, 759, 806], "ζ = 1": [-164, -164, -140, -140, 46, 46, 52, 52, 67, 83, 104, 104, 134, 134, 148, 148, 164, 189, 203, 203, 203, 203, 204, 228, 230, 259, 259, 264, 295, 295, 347, 347, 415, 427, 446, 494, 494, 512, 512, 558, 592, 824]}, "(ζ, ζ, 0)": {"ζ = 0": [-164, -141, -141, 0, 0, 0, 70, 72, 83, 105, 105, 133, 133, 148, 149, 154, 179, 201, 201, 205, 205, 206, 226, 232, 252, 257, 264, 289, 293, 296, 347, 347, 426, 442, 445, 494, 494, 503, 512, 592, 738, 770], "ζ = 1/4": [58, 86, 90, 94, 97, 113, 118, 120, 123, 128, 129, 145, 156, 163, 163, 191, 199, 218, 244, 275, 278, 286, 295, 299, 300, 304, 304, 334, 336, 352, 367, 372, 427, 443, 480, 480, 487, 507, 527, 528, 792, 823], "ζ = 1/2": [-81, -70, -54, -41, 80, 103, 105, 109, 113, 132, 133, 137, 138, 164, 173, 210, 226, 226, 226, 231, 283, 294, 334, 335, 338, 357, 375, 402, 402, 446, 446, 450, 456, 462, 471, 472, 473, 473, 498, 511, 813, 841]}, "(0, 0, ζ)": {"ζ = 0": [-164, -164, -141, -141, 0, 0, 0, 72, 72, 105, 105, 115, 133, 133, 149, 149, 167, 179, 201, 201, 205, 205, 206, 226, 232, 257, 257, 264, 296, 296, 347, 347, 415, 428, 445, 494, 494, 512, 512, 558, 592, 824], "ζ = 1/2": [-165, -165, -141, -141, 26, 26, 38, 66, 66, 104, 105, 105, 134, 134, 148, 148, 165, 185, 201, 201, 204, 204, 205, 227, 231, 258, 258, 264, 296, 296, 347, 347, 415, 428, 445, 494, 494, 512, 512, 558, 592, 824], "ζ = 1": [-164, -164, -140, -140, 46, 46, 52, 52, 67, 83, 104, 104, 134, 134, 148, 148, 164, 189, 203, 203, 203, 203, 204, 228, 230, 259, 259, 264, 295, 295, 347, 347, 415, 427, 446, 494, 494, 512, 512, 558, 592, 824]}}, "density_of_states": {"bin_width_cm-1": 50, "percent_of_modes": [1, 10, 14, 10, 9, 10, 11, 6, 5, 9, 7, 0, 0, 0, 0, 2, 3], "percent_imaginary": 2.9}, "mean_frequency_cm-1": null, "zero_point_energy_meV_per_atom": null, "vibrational_entropy_J_per_K_mol_atoms": null, "isochoric_heat_capacity_J_per_K_mol_atoms": null}, "ground_state": {"method": "r²SCAN", "program": "our DFT code", "energy_above_hull_meV_per_atom": 53, "magnetic_order": "none"}, "notes_on_the_results": {"notes": ["There are imaginary modes at 7 of the 10 wavevectors that were calculated. The lowest calculated mode is 165i cm⁻¹ at q = (0, 0, 1/2). It has 46% of its kinetic energy on Ti and 44% on O, and moves the atoms mostly perpendicular to c. O moves furthest. So the crystal would distort at 0 K, unless zero-point motion prevents it. Heat can make such a structure stable, which harmonic phonons can't show.", "The sums over the modes don't count as values, since they need every mode to be real. With every imaginary mode, which is 2.9% of all, taken as a real one of the same size, the sums over the zone give a mean frequency of 287 cm⁻¹, a zero-point energy of 53.4 meV per atom, and at 298 K an entropy of 24.7 and a heat capacity of 20.7 J/(K·mol of atoms)."]}, "run_times": {"this_property": ["Our DFT code, r²SCAN single point (14 atoms, 256 k-points): 12 s on 4 vCPUs (AMD EPYC).", "Our DFT code, r²SCAN single point, 86 runs: from 14 s (14 atoms, 256 k-points) to 87 s (56 atoms, 64 k-points) on 16 vCPUs, summing to 69 min.", "Our DFT code, r²SCAN DFPT permittivity and Born charges with their ground state (14 atoms, 100 k-points, further k-points of its own for the field's response): 16 s on 16 vCPUs (AMD EPYC).", "phonopy, phonon spectrum and thermal properties from given force constants (14 atoms): 4 s on 4 vCPUs (AMD EPYC).", "phonopy, phonon density of states from given force constants (14 atoms): 3 s on 4 vCPUs (AMD EPYC).", "phonopy, phonon dispersion from given force constants (14 atoms): 2 s on 4 vCPUs (Intel Xeon).", "Together these used 18 vCPU-hours."]}}